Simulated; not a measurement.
{"formula": "TiPd6Cu", "space_group": "P4/mmm", "property": "plasma frequency and Fermi velocity", "method": {"name": "r²SCAN", "program": "The DFT code and BoltzTraP2 26.3.1", "known_error": "In our tests on 28 metals, its plasma frequencies missed the measured ones by 13% in the median and were mostly too high, most of all in the magnets Fe and FeSn, at 1.7 and 2.6 times the measured."}, "notes": ["BoltzTraP2 interpolated the bands from 420 irreducible k-points. The sums over the Fermi surface are at 300 K, without spin–orbit coupling. The plasma frequency is Drude's, unscreened. All electrons are taken to have one mean free path λ, which isn't calculated. Correlations that make electrons heavier are left out."], "values": {"plasma_frequency_eV": 4.16, "rms_fermi_velocity_1e5_m_per_s": 3.56, "resistivity_times_mean_free_path_1e-16_ohm_m2": 11.4, "lowest_plasma_frequency_eV": 4.1, "highest_plasma_frequency_eV": 4.18, "resistivity_times_mean_free_path_along_best_axis_1e-16_ohm_m2": 11.3, "resistivity_times_mean_free_path_along_worst_axis_1e-16_ohm_m2": 11.5}, "structure": {"cell": {"a": 5.495, "c": 3.837}, "sites": [["Ti", "1a", 0, 0, 0], ["Pd", "2f", 0, 0.5, 0], ["Pd", "4k", 0.2495, 0.2495, 0.5], ["Cu", "1c", 0.5, 0.5, 0]], "relaxed_in": "r²SCAN", "starting_structure": "a calculated one from the Alexandria database"}, "ground_state": {"method": "r²SCAN", "program": "dft", "energy_above_hull_meV_per_atom": 19, "magnetic_order": "none"}, "notes_on_the_results": {"notes": ["The plasma frequency is 4.18 eV in the ab plane and 4.10 along c, with a root mean square of 4.16. On their own k-mesh, these sums have 0.75 states per eV and atom at the Fermi level.", "The resistivity times λ is 11.3 × 10⁻¹⁶ Ω m² in the ab plane and 11.5 along c, with a harmonic mean of 11.4."]}, "run_times": {"this_property": ["r²SCAN single point with band energies, 2 runs (8 atoms, 350 k-points): 16 s (bands at 74 k-points) and 24 s (bands at 180 k-points) on 4 vCPUs (AMD EPYC).", "r²SCAN single point with band energies, 3 runs (8 atoms, 350 k-points): from 9 s (bands at 420 k-points) to 14 s (bands at 320 k-points) on 16 vCPUs (AMD EPYC), summing to 36 s.", "BoltzTraP2, band interpolation and Boltzmann transport, 3 runs (8 atoms, 7 bands): from 5 s (74 irreducible k-points) to 7 s (420 irreducible k-points) on 4 vCPUs (AMD EPYC), summing to 18 s.", "Together these used 13 vCPU-minutes."]}}